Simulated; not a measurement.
{"formula": "YAu2", "space_group": "I4/mmm", "property": "formation and cohesive energy", "units": {"formation energy": "eV per atom", "cohesive energy": "eV per atom"}, "notes": ["These energies are for 0 K, without zero-point motion, and without spin–orbit coupling unless their method names it.", "The starting structure is a calculated one from the Materials Project, with 3 atoms in the primitive cell.", "A method without structure_from relaxed the crystal itself. Its time sums all of its runs on this crystal, with any search of magnetic orders. A method with structure_from starts from that ground state, whose runs its time leaves out, and so does one with relaxed_again_from, which then relaxes the crystal by its own method. Runs on elements and free atoms, which many crystals share, are mostly left out too. Machines differ, so like runs' times can differ severalfold. K-points are counted before symmetry."], "notes_on_several_methods": [{"methods": ["r²SCAN", "r²SCAN, corrected for spin–orbit coupling"], "note": "Its formation energy is from hcp Y (space group P6_3/mmc, ferromagnetic in r²SCAN, unlike the real metal; the moments lower it by about 40 meV per atom) and fcc Au (space group Fm-3m)."}], "calculated": {"learned potentials": [{"method": "MACE-MPA-0 (a learned potential that was trained on PBE), at its own relaxed structure and not DFT's", "program": "UPET 0.3.1; MACE 0.3.16; ASE 3.30", "values": {"formation energy": -0.863}, "vCPU_hours": 0.26, "longest_run": "The learned potentials MACE-MPA-0, PET-MAD, PET-OMat and PET-OMATPES, relaxation in each (34 atoms): 34 s on 4 vCPUs (Intel Xeon)", "time_is_shared_with": ["PET-MAD", "PET-OMATPES", "PET-OMat"]}, {"method": "PET-MAD (a learned potential that was trained on r²SCAN), at its own relaxed structure and not DFT's", "program": "UPET 0.3.1; MACE 0.3.16; ASE 3.30", "values": {"formation energy": -0.911}, "vCPU_hours": 0.26, "longest_run": "The learned potentials MACE-MPA-0, PET-MAD, PET-OMat and PET-OMATPES, relaxation in each (34 atoms): 34 s on 4 vCPUs (Intel Xeon)", "time_is_shared_with": ["PET-OMATPES", "PET-OMat", "MACE-MPA-0"]}, {"method": "PET-OMat (a learned potential that was trained on PBE), at its own relaxed structure and not DFT's", "program": "UPET 0.3.1; MACE 0.3.16; ASE 3.30", "values": {"formation energy": -0.89}, "vCPU_hours": 0.26, "longest_run": "The learned potentials MACE-MPA-0, PET-MAD, PET-OMat and PET-OMATPES, relaxation in each (34 atoms): 34 s on 4 vCPUs (Intel Xeon)", "time_is_shared_with": ["PET-MAD", "PET-OMATPES", "MACE-MPA-0"]}, {"method": "PET-OMATPES (a learned potential that was trained on r²SCAN), at its own relaxed structure and not DFT's", "program": "UPET 0.3.1; MACE 0.3.16; ASE 3.30", "values": {"formation energy": -0.933}, "vCPU_hours": 0.26, "longest_run": "The learned potentials MACE-MPA-0, PET-MAD, PET-OMat and PET-OMATPES, relaxation in each (34 atoms): 34 s on 4 vCPUs (Intel Xeon)", "time_is_shared_with": ["PET-MAD", "PET-OMat", "MACE-MPA-0"]}], "the local density approximation": [{"method": "LDA", "program": "our DFT code", "notes": ["Its PAW files were made for PBE, and in tests two programs' LDA formation energies typically differed by 0.01 eV per atom, and by 0.02 in oxides."], "values": {"formation energy": -0.907}, "vCPU_hours": 0.041, "longest_run": "Our DFT code, LDA relaxation (3 atoms, 3,888 k-points, 4 steps): 11 s on 4 vCPUs (AMD EPYC)"}], "GGAs": [{"method": "BLYP", "program": "our DFT code", "values": {"formation energy": -0.987}, "vCPU_hours": 0.039, "longest_run": "Our DFT code, BLYP relaxation (3 atoms, 3,200 k-points, 5 steps): 11 s on 4 vCPUs (AMD EPYC)"}, {"method": "PBE", "program": "VASP 6.6.1", "values": {"formation energy": -0.88}}, {"method": "PBE", "program": "our DFT code", "values": {"formation energy": -0.879}, "vCPU_hours": 0.039, "longest_run": "Our DFT code, PBE relaxation (3 atoms, 3,888 k-points, 4 steps): 11 s on 4 vCPUs (AMD EPYC)"}, {"method": "PBEsol", "program": "our DFT code", "values": {"formation energy": -0.876}, "vCPU_hours": 0.044, "longest_run": "Our DFT code, PBEsol relaxation (3 atoms, 3,888 k-points, 4 steps): 13 s on 4 vCPUs (AMD EPYC)"}, {"method": "PBEsol", "program": "VASP 6.6.1", "values": {"formation energy": -0.877}}, {"method": "revPBE", "program": "our DFT code", "values": {"formation energy": -0.869}, "vCPU_hours": 0.037, "longest_run": "Our DFT code, revPBE relaxation (3 atoms, 3,888 k-points, 4 steps): 10 s on 4 vCPUs (AMD EPYC)"}, {"method": "RPBE", "program": "our DFT code", "values": {"formation energy": -0.865}, "vCPU_hours": 0.041, "longest_run": "Our DFT code, RPBE relaxation (3 atoms, 3,200 k-points, 4 steps): 11 s on 4 vCPUs (AMD EPYC)"}], "GGAs with dispersion forces": [{"method": "BEEF-vdW", "program": "VASP 6.6.1", "values": {"formation energy": -0.855}}, {"method": "optB86b-vdW", "program": "VASP 6.6.1", "values": {"formation energy": -0.911}}, {"method": "PBE+D3", "program": "our DFT code", "values": {"formation energy": -0.877}, "vCPU_hours": 0.04, "longest_run": "Our DFT code, PBE+D3 relaxation (3 atoms, 3,888 k-points, 4 steps): 10 s on 4 vCPUs (AMD EPYC)"}, {"method": "rev-vdW-DF2", "program": "VASP 6.6.1", "values": {"formation energy": -0.916}}, {"method": "revPBE+D3", "program": "our DFT code", "values": {"formation energy": -0.855}, "vCPU_hours": 0.037, "longest_run": "Our DFT code, revPBE+D3 relaxation (3 atoms, 3,888 k-points, 4 steps): 9 s on 4 vCPUs (AMD EPYC)"}, {"method": "rVV10", "program": "VASP 6.6.1", "values": {"formation energy": -0.892}}, {"method": "vdW-DF-cx", "program": "VASP 6.6.1", "values": {"formation energy": -0.899}}, {"method": "vdW-DF2", "program": "VASP 6.6.1", "values": {"formation energy": -0.977}}, {"method": "vdW-DF3-opt2", "program": "VASP 6.6.1", "values": {"formation energy": -0.918}}, {"method": "BEEF-vdW, with its ensemble's spread", "program": "VASP 6.6.1", "relaxed_again_from": "r²SCAN", "uncertainty_of_the_calculation": {"formation energy": 0.13}, "values": {"formation energy": -0.856}}], "meta-GGAs": [{"method": "LAK", "program": "VASP 6.6.1", "notes": ["Its formation energy is from hcp Y (space group P6_3/mmc, ferromagnetic in LAK, unlike the real metal) and fcc Au (space group Fm-3m)."], "values": {"formation energy": -0.865}}, {"method": "MS2", "program": "VASP 6.6.1", "notes": ["Its formation energy is from hcp Y (space group P6_3/mmc, ferromagnetic in MS2, unlike the real metal) and fcc Au (space group Fm-3m)."], "values": {"formation energy": -0.849}}, {"method": "revTPSS", "program": "VASP 6.6.1", "notes": ["In our tests this functional took one or more elements, which it isn't run on, to energies that seem too low by over 0.1 eV per atom. A compound could do the same."], "values": {"formation energy": -0.817}}, {"method": "r²SCAN", "program": "our DFT code", "values": {"formation energy": -0.919, "cohesive energy": 4.57}, "vCPU_hours": 0.074, "longest_run": "Our DFT code, r²SCAN relaxation (3 atoms, 3,888 k-points, 4 steps): 23 s on 4 vCPUs (Intel Xeon 6975P-C)"}, {"method": "r²SCAN", "program": "VASP 6.6.1", "values": {"formation energy": -0.92, "cohesive energy": 4.56}}, {"method": "r²SCAN", "program": "ABINIT 10.8.3", "values": {"formation energy": -0.927}}, {"method": "r²SCAN+D3", "program": "our DFT code", "notes": ["Its formation energy is from hcp Y (space group P6_3/mmc, ferromagnetic in r²SCAN+D3, unlike the real metal; the moments lower it by about 40 meV per atom) and fcc Au (space group Fm-3m)."], "values": {"formation energy": -0.92}, "vCPU_hours": 0.083, "longest_run": "Our DFT code, r²SCAN+D3 relaxation (3 atoms, 3,888 k-points, 4 steps): 11 s on 16 vCPUs (Intel Xeon)"}, {"method": "r²SCAN+D4", "program": "our DFT code", "notes": ["Its formation energy is from hcp Y (space group P6_3/mmc, ferromagnetic in r²SCAN+D4, unlike the real metal; the moments lower it by about 40 meV per atom) and fcc Au (space group Fm-3m)."], "values": {"formation energy": -0.915}, "vCPU_hours": 0.071, "longest_run": "Our DFT code, r²SCAN+D4 relaxation (3 atoms, 3,888 k-points, 4 steps): 8 s on 16 vCPUs (Intel Xeon)"}, {"method": "r²SCAN+rVV10", "program": "our DFT code", "notes": ["Its formation energy is from hcp Y (space group P6_3/mmc, ferromagnetic in r²SCAN+rVV10, unlike the real metal; the moments lower it by about 40 meV per atom) and fcc Au (space group Fm-3m)."], "values": {"formation energy": -0.907, "cohesive energy": 4.9}, "vCPU_hours": 0.13, "longest_run": "Our DFT code, r²SCAN+rVV10 relaxation (3 atoms, 3,888 k-points, 4 steps): 21 s on 16 vCPUs (Intel Xeon)"}, {"method": "SCAN", "program": "VASP 6.6.1", "notes": ["Its formation energy is from hcp Y (space group P6_3/mmc, ferromagnetic in SCAN, unlike the real metal) and fcc Au (space group Fm-3m)."], "values": {"formation energy": -1.061}}, {"method": "r²SCAN+rVV10, corrected for spin–orbit coupling", "program": "our DFT code", "structure_from": "r²SCAN+rVV10", "spin_orbit_shift_from": {"formation energy": "r²SCAN+rVV10+SOC in our DFT code", "cohesive energy": "r²SCAN+rVV10+SOC in our DFT code"}, "notes": ["Its formation energy is from hcp Y (space group P6_3/mmc, ferromagnetic in r²SCAN+rVV10, unlike the real metal; the moments lower it by about 40 meV per atom) and fcc Au (space group Fm-3m)."], "values": {"formation energy": -0.914}, "vCPU_hours": 0.067, "longest_run": "Our DFT code, r²SCAN+rVV10+SOC single point with density of states (3 atoms, 3,087 k-points): 15 s on 16 vCPUs (AMD EPYC)"}, {"method": "r²SCAN, corrected for spin–orbit coupling", "program": "our DFT code", "structure_from": "r²SCAN", "spin_orbit_shift_from": {"formation energy": "r²SCAN+SOC in our DFT code", "cohesive energy": "r²SCAN+SOC in our DFT code"}, "values": {"formation energy": -0.927}, "vCPU_hours": 0.027, "longest_run": "Our DFT code, r²SCAN+SOC single point with density of states (3 atoms, 3,087 k-points): 24 s on 4 vCPUs (AMD EPYC 9R45)"}], "hybrid functionals": [{"method": "B3LYP", "program": "our DFT code", "notes": ["Its formation energy is from hcp Y (space group P6_3/mmc, antiferromagnetic in the lowest state that our search found in B3LYP, unlike the real metal) and fcc Au (space group Fm-3m)."], "values": {"formation energy": -0.997}, "vCPU_hours": 0.87, "longest_run": "Our DFT code, B3LYP relaxation (3 atoms, 432 k-points, 5 steps): 3.0 min on 16 vCPUs (Intel Xeon)"}, {"method": "HSE06", "program": "our DFT code", "notes": ["Its formation energy is from hcp Y (space group P6_3/mmc, ferromagnetic in the lowest state that our search found in HSE06, unlike the real metal; the moments lower it by about 50 meV per atom) and fcc Au (space group Fm-3m)."], "values": {"formation energy": -0.884}, "vCPU_hours": 0.42, "longest_run": "Our DFT code, HSE06 relaxation (3 atoms, 432 k-points, 3 steps): 76 s on 16 vCPUs (Intel Xeon)"}, {"method": "HSE06", "program": "VASP 6.6.1", "notes": ["Its formation energy is from hcp Y (space group P6_3/mmc, ferromagnetic in the lowest state that our search found in HSE06, unlike the real metal; the moments lower it by about 50 meV per atom) and fcc Au (space group Fm-3m)."], "values": {"formation energy": -0.883}}, {"method": "HSE06+D3", "program": "our DFT code", "notes": ["Its formation energy is from hcp Y (space group P6_3/mmc, antiferromagnetic in the lowest state that our search found in HSE06+D3, unlike the real metal) and fcc Au (space group Fm-3m)."], "values": {"formation energy": -0.908}, "vCPU_hours": 0.62, "longest_run": "Our DFT code, HSE06+D3 relaxation (3 atoms, 432 k-points, 5 steps): 1.9 min on 16 vCPUs (Intel Xeon)"}, {"method": "HSEsol", "program": "our DFT code", "notes": ["Its formation energy is from hcp Y (space group P6_3/mmc, ferromagnetic in the lowest state that our search found in HSEsol, unlike the real metal) and fcc Au (space group Fm-3m)."], "values": {"formation energy": -0.897}, "vCPU_hours": 0.45, "longest_run": "Our DFT code, HSEsol relaxation (3 atoms, 432 k-points, 5 steps): 86 s on 16 vCPUs (AMD EPYC)"}, {"method": "PBE0", "program": "our DFT code", "notes": ["Its formation energy is from hcp Y (space group P6_3/mmc, ferromagnetic in the lowest state that our search found in PBE0, unlike the real metal) and fcc Au (space group Fm-3m)."], "values": {"formation energy": -0.884}, "vCPU_hours": 0.42, "longest_run": "Our DFT code, PBE0 relaxation (3 atoms, 432 k-points, 4 steps): 80 s on 16 vCPUs (AMD EPYC)"}, {"method": "r²SCAN0", "program": "our DFT code", "notes": ["Its formation energy is from hcp Y (space group P6_3/mmc, antiferromagnetic in the lowest state that our search found in r²SCAN0, unlike the real metal) and fcc Au (space group Fm-3m)."], "values": {"formation energy": -0.922}, "vCPU_hours": 0.41, "longest_run": "Our DFT code, r²SCAN0 relaxation (3 atoms, 432 k-points, 4 steps): 76 s on 16 vCPUs (AMD EPYC)"}, {"method": "r²SCANh", "program": "our DFT code", "notes": ["Its formation energy is from hcp Y (space group P6_3/mmc, ferromagnetic in the lowest state that our search found in r²SCANh, unlike the real metal; the moments lower it by about 75 meV per atom) and fcc Au (space group Fm-3m)."], "values": {"formation energy": -0.922}, "vCPU_hours": 0.47, "longest_run": "Our DFT code, r²SCANh relaxation (3 atoms, 432 k-points, 4 steps): 90 s on 16 vCPUs (Intel Xeon)"}, {"method": "HSE06, corrected for spin–orbit coupling", "program": "our DFT code", "structure_from": "HSE06", "spin_orbit_shift_from": {"formation energy": "r²SCAN+SOC in our DFT code"}, "notes": ["Its formation energy is from hcp Y (space group P6_3/mmc, ferromagnetic in the lowest state that our search found in HSE06, unlike the real metal; the moments lower it by about 50 meV per atom) and fcc Au (space group Fm-3m)."], "values": {"formation energy": -0.892}, "vCPU_hours": 0.036, "longest_run": "Our DFT code, r²SCAN+SOC single point with density of states (3 atoms, 3,087 k-points): 8 s on 16 vCPUs (AMD EPYC)"}], "the RPA": [{"method": "RPA", "program": "VASP 6.6.1", "structure_from": "r²SCAN", "uncertainty_of_the_calculation": {"formation energy": 0.03, "cohesive energy": 0.12}, "notes": ["The RPA's orbitals, r²SCAN's and not PBEsol's, were chosen here partly because they matched measured energies and volumes slightly better, in tests that may have included this crystal."], "values": {"formation energy": -0.88, "cohesive energy": 4.5}}]}, "without_a_value": [{"methods": ["AM05 in VASP"], "why": "Our set-up doesn't run it."}, {"methods": ["optB88-vdW in VASP"], "why": "Our set-up doesn't run it."}, {"methods": ["r²SCAN-L in VASP"], "why": "Our set-up doesn't run it."}, {"methods": ["OFR2 in VASP"], "why": "Our set-up doesn't run it."}, {"methods": ["AFQMC on cohesion, on r²SCAN in our DFT code"], "why": "Our set-up doesn't run it: As it's set up here, AFQMC walks closed shells at one k-point, so it takes only an insulator without moments, and this crystal isn't one."}, {"methods": ["diffusion Monte Carlo on cohesion, on r²SCAN in our DFT code"], "why": "Our set-up doesn't run it: As it's set up here, diffusion Monte Carlo takes only an insulator without moments, and this crystal isn't one."}]}